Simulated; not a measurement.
{"formula": "BaTiSiO5", "space_group": "C2/c", "property": "refractive index and optical absorption", "method": {"name": "r²SCAN by independent particles, moved to HSE06's gap, without excitons, local fields, phonons or spin–orbit coupling", "program": "dft", "known_error": "In our tests on 54 crystals with direct gaps over 1.2 eV, it missed the refractive index measured below the gap by 3% on average, while Abbe numbers were about a quarter too high, and absorption near the edge was often only half the measured."}, "notes": ["The onsets share the error of HSE06's gap. In our tests on 35 oxides of early transition metals to which it gave over 4 eV, HSE06's gap was always wider than the measured one, mostly an edge of absorption, by 1.0 eV on average.", "Coordinates of k are in the reciprocal axes of the conventional cell.", "The remaining notes are on the crystal's structure and ground state.", "The gap in r²SCAN is typically 20 to 30% too narrow, by our tests."], "structure": {"cell": {"a": 6.875, "b": 9.165, "c": 7.211, "beta": 113.52}, "sites": [["Ba", "4e", 0, 0.3342, 0.25], ["Ti", "4a", 0, 0, 0], ["Si", "4e", 0, 0.692, 0.25], ["O", "4e", 0, 0.0535, 0.25], ["O", "8f", 0.0837, 0.2029, 0.6112], ["O", "8f", 0.1923, 0.4154, 0.8966]], "relaxed_in": "r²SCAN", "starting_structure": "a calculated one from the Alexandria database"}, "values": {"refractive_index_at_long_wavelengths": 1.99, "electronic_permittivity": 3.95, "refractive_index_at_589_nm": 2.05, "refractive_index_at_589_nm_by_polarisation": {"nearly perpendicular to the bc plane": 1.95, "along b": 2.01, "at 3° from c": 2.18}, "birefringence_at_long_wavelengths": 0.194, "birefringence_at_589_nm": 0.223, "abbe_number": 22, "onset_of_direct_absorption_at_1_per_μm_eV": 4.19, "onset_above_band_gap_eV": 0.06, "onset_of_direct_absorption_at_10_per_μm_eV": 4.43, "direct_absorption_at_589_nm_per_μm": 0, "efficiency_of_an_ideal_solar_cell_0.5_μm_thick_by_direct_absorption_percent": 0.0}, "ground_state": {"method": "r²SCAN", "program": "dft", "energy_above_hull_meV_per_atom": 70, "magnetic_order": "none"}, "notes_on_the_results": {"notes": ["Every transition is moved up by 1.17 eV, which makes the least direct gap 4.16 eV, as in HSE06. The band gap in HSE06 is 4.13 eV, and without phonons nothing is absorbed between the two.", "The transition across r²SCAN's least direct gap, at the zone-boundary point k = (0.5, 0.5, 0), is weak: its Kane energy 2|p|²/m is 0.18 eV, as a mean over polarisations. The first transition at that point whose mean Kane energy is 1 eV or more lies 0.77 eV higher.", "Some polarisation reaches 1 per μm at 4.16 eV, and at 4.43 eV all of them do, a spread of 0.28 eV. The first polarisation lies at 5° from a and the last along b, 90° apart.", "Up to 11 eV, the mean ε₂, smoothed by 0.1 eV, has peaks of 5.8 at 5.0 eV and 4.0 at 10.6 eV."]}, "run_times": {"this_property": ["HSE06 single point with band energies (16 atoms, 45 k-points, bands at 6 k-points): 18 s on 16 vCPUs (AMD EPYC).", "r²SCAN single point with independent-particle optics (16 atoms, 84 k-points, 123 bands, k·p interpolation between the k-points): 47 s on 4 vCPUs (AMD EPYC).", "r²SCAN single point with independent-particle optics (16 atoms, 84 k-points, 1 k-point for the optics, 45 empty bands): 18 s on 4 vCPUs (AMD EPYC).", "Together these used 9.1 vCPU-minutes."]}}